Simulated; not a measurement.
{"formula": "Mg9ZnGa2", "space_group": "P4/mmm", "property": "relaxed structure and formation energy", "method": {"name": "r²SCAN", "program": "dft", "known_error": "On alloys and other crystals with few anions or none in our tests, it missed measured formation enthalpies by 0.05 eV per atom and volumes by 1.5% on average. Its competing phases and elements may have used any of our builds. Put on one zero, their energies agreed within 0.13 meV per atom in nine of ten, but about one magnetic run in fifty ended in another state."}, "notes": ["A learned potential took the relaxation's first steps, and DFT finished it. No distortion of lower symmetry was looked for, except any that an order of spins or orbitals brings, so the crystal may be unstable against one.", "The hull is built from a list of measured and predicted phases of these elements, in the same method. Most of those were relaxed by a learned potential and then loosely by DFT, which in a few left the potential's cell as it was.", "The states at the Fermi level are averaged over about 0.1 eV.", "A label such as Mg1 counts that element's sites, in the structure's order.", "The formation energy is relative to hcp Mg, hcp Zn and α-Ga.", "Our list of phases has no other structure of this formula, so none was compared."], "structure": {"cell": {"a": 4.305, "c": 12.91}, "sites": [["Mg", "1a", 0, 0, 0], ["Mg", "2e", 0, 0.5, 0.5], ["Mg", "2g", 0, 0, 0.3332], ["Mg", "4i", 0, 0.5, 0.1662], ["Zn", "1c", 0.5, 0.5, 0], ["Ga", "2h", 0.5, 0.5, 0.3335]], "relaxed_in": "r²SCAN", "before_relaxation": {"source": "a guess, made by putting other elements into a known structure and scaling its cell", "space_group": "P4/mmm", "cell": {"a": 4.341, "c": 13.053}, "sites": [["Mg", "1a", 0, 0, 0], ["Mg", "2e", 0, 0.5, 0.5], ["Mg", "2g", 0, 0, 0.3293], ["Mg", "4i", 0, 0.5, 0.1594], ["Zn", "1c", 0.5, 0.5, 0], ["Ga", "2h", 0.5, 0.5, 0.33]]}}, "values": {"formation_energy_eV_per_atom": -0.053, "energy_above_hull_meV_per_atom": 50, "cohesive_energy_eV_per_atom": 1.93, "band_gap_eV": 0.0, "states_at_fermi_level_per_eV_per_atom": 0.36, "unenhanced_sommerfeld_coefficient_mJ_per_K2_per_mol_of_atoms": 0.86, "density_g_per_cm3": 2.94, "volume_Å3_per_atom": 19.94, "magnetic_order": "none", "dimensions_of_bonding": 3, "is_polar": false, "nearest_neighbours_Å": {"Mg–Ga": 3.04, "Mg–Mg": 3.04, "Mg–Zn": 3.04}, "neighbours": {"Mg1": "8 Mg at 3.04 Å and 4 Zn at 3.04 Å [cuboctahedron]", "Mg2": "4 Ga at 3.04 Å and 8 Mg (4 at 3.04 and 4 at 3.05 Å) [cuboctahedron]", "Mg3": "4 Ga at 3.04 Å and 8 Mg at 3.05 Å [cuboctahedron]", "Mg4": "8 Mg (6 at 3.04 and 2 at 3.05 Å), 2 Zn at 3.04 Å and 2 Ga at 3.05 Å [cuboctahedron]", "Zn": "12 Mg at 3.04 Å [cuboctahedron]", "Ga": "12 Mg (8 at 3.04 and 4 at 3.05 Å) [cuboctahedron]"}, "lowest_mixture_of_other_formulas": [{"formula": "Mg5Ga2", "space_group": "Ibam", "share_of_atoms": 0.583, "formation_energy_eV_per_atom": -0.142, "structure_is_from": "the Materials Project"}, {"formula": "Mg", "share_of_atoms": 0.292}, {"formula": "MgZn2", "space_group": "P6_3/mmc", "share_of_atoms": 0.125, "formation_energy_eV_per_atom": -0.165, "structure_is_from": "the Materials Project"}], "energy_above_that_mixture_meV_per_atom": 50}, "notes_on_the_results": {"notes": ["No moments survive from a start with parallel spins."]}, "run_times": {"relaxation_and_ground_state": ["The learned potential PET-MAD, first guess at the structure, which DFT may not use (12 atoms): 15 s on 4 vCPUs (AMD EPYC).", "r²SCAN single point, 4 runs (12 atoms): from 10 s (128 k-points, light settings) to 17 s (128 k-points, spin-polarised, light settings) on 4 vCPUs (AMD EPYC), summing to 58 s.", "r²SCAN relaxation (12 atoms, 144 k-points, 4 steps): 5 s on 16 vCPUs (AMD EPYC).", "r²SCAN single point with band energies (12 atoms, 243 k-points, bands at 111 k-points): 8 s on 16 vCPUs (AMD EPYC).", "Together these used 8.3 vCPU-minutes."]}}